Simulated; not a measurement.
{"formula": "Ta6O13", "space_group": "C2/m", "property": "relaxed structure and formation energy", "method": {"name": "r²SCAN", "program": "dft", "known_error": "On oxides and halides in our tests, it missed measured formation enthalpies by 0.07 eV per atom and volumes by 1% on average. Its competing phases and elements may have used any of our builds. Put on one zero, their energies agreed within 0.13 meV per atom in nine of ten, but about one magnetic run in fifty ended in another state."}, "notes": ["A learned potential took the relaxation's first steps, and DFT finished it. No distortion of lower symmetry was looked for, except any that an order of spins or orbitals brings, so the crystal may be unstable against one.", "The values with spin–orbit coupling rest on a further run, with no atom moved. All the others leave it out.", "The hull is built from a list of measured and predicted phases of these elements, in the same method. Most of those were relaxed by a learned potential and then loosely by DFT, which in a few left the potential's cell as it was.", "In our tests the cohesive energies of 22 transition metals missed by 0.4 eV per atom on average, and a compound carries its elements' errors in proportion.", "The states at the Fermi level are averaged over about 0.1 eV.", "A label such as Ta1 counts that element's sites, in the structure's order.", "The formation energy is relative to bcc Ta and O₂ molecules.", "Our list of phases has no other structure of this formula, so none was compared."], "values": {"formation_energy_eV_per_atom": -2.866, "energy_above_hull_meV_per_atom": 99, "cohesive_energy_eV_per_atom": 7.32, "band_gap_eV": 0.0, "states_at_fermi_level_per_eV_per_atom": 0.31, "unenhanced_sommerfeld_coefficient_mJ_per_K2_per_mol_of_atoms": 0.73, "density_g_per_cm3": 8.42, "volume_Å3_per_atom": 13.42, "magnetic_order": "none", "formation_energy_with_spin_orbit_eV_per_atom": -2.862, "band_gap_with_spin_orbit_eV": 0.0, "states_at_fermi_level_with_spin_orbit_per_eV_per_atom": 0.29, "dimensions_of_bonding": 3, "is_polar": false, "nearest_neighbours_Å": {"Ta–O": 1.8}, "neighbours": {"Ta1": "6 O at 1.87 to 2.15 Å [TaO₆ octahedron, uneven bonds, angles 77 to 105°]", "Ta2": "6 O at 1.87 to 2.12 Å [TaO₆ octahedron, uneven bonds, angles 83 to 97°]", "Ta3": "6 O (1 at 1.80 and 5 at 2.06 to 2.34 Å) [TaO₆ octahedron, uneven bonds, angles 74 to 104°]", "O1 and O3": "2 Ta at 1.87 to 1.94 Å (179 to 180° apart)", "O2 and O6": "3 Ta at 2.02 to 2.14 Å", "O4": "2 Ta at 1.80 and 2.06 Å (173° apart)", "O5": "4 Ta (2 at 2.07, 1 at 2.15 and 1 at 2.34 Å)", "O7": "3 Ta (2 at 2.02 and 1 at 2.11 Å)"}, "shortest_distances_of_other_pairs_Å": {"Ta–Ta": 2.96}, "lowest_mixture_of_other_formulas": [{"formula": "Ta2O5", "space_group": "C2/c", "share_of_atoms": 0.81, "formation_energy_eV_per_atom": -3.09, "structure_is_by_analogy": true}, {"formula": "Ta4O5", "space_group": "P4_2/nmc", "share_of_atoms": 0.19, "formation_energy_eV_per_atom": -2.428, "structure_is_by_analogy": true}], "energy_above_that_mixture_meV_per_atom": 99}, "structure": {"cell": {"a": 12.202, "b": 4.027, "c": 10.54, "beta": 99.92}, "sites": [["Ta", "4i", 0.0951, 0, 0.6262], ["Ta", "4i", 0.1526, 0, 0.9933], ["Ta", "4i", 0.2263, 0, 0.3638], ["O", "2a", 0, 0, 0], ["O", "4i", 0.0725, 0, 0.4204], ["O", "4i", 0.1251, 0, 0.8065], ["O", "4i", 0.1829, 0, 0.1919], ["O", "4i", 0.2632, 0, 0.5896], ["O", "4i", 0.3275, 0, 0.0012], ["O", "4i", 0.401, 0, 0.3804]], "relaxed_in": "r²SCAN", "before_relaxation": {"source": "a guess, made by putting other elements into another crystal's structure, and relaxing or resizing it with learned potentials", "space_group": "C2/m", "cell": {"a": 12.298, "b": 3.996, "c": 10.522, "beta": 100.53}, "sites": [["Ta", "4i", 0.0977, 0, 0.6229], ["Ta", "4i", 0.1511, 0, 0.9917], ["Ta", "4i", 0.2233, 0, 0.3625], ["O", "2a", 0, 0, 0], ["O", "4i", 0.0709, 0, 0.4165], ["O", "4i", 0.1227, 0, 0.8061], ["O", "4i", 0.1828, 0, 0.1882], ["O", "4i", 0.2643, 0, 0.5867], ["O", "4i", 0.3245, 0, 0.002], ["O", "4i", 0.399, 0, 0.3885]]}}, "notes_on_the_results": {"notes": ["Through its 6 O, Ta1 shares edges with 4 Ta, and corners with 4 Ta (Ta–O–Ta 150 to 179°). Through its 6 O, Ta2 shares edges with 2 Ta, and corners with 5 Ta (Ta–O–Ta 166 to 180°). Through its 6 O, Ta3 shares edges with 5 Ta, and corners with 4 Ta (Ta–O–Ta 150 to 173°).", "The relaxed crystal is itself among the listed phases, one built by analogy with a form of V₆O₁₃.", "No lower state came from starting with parallel or opposed spins."]}, "run_times": {"relaxation_and_ground_state": ["The learned potential PET-MAD, first guess at the structure, which DFT may not use (19 atoms): 13 s on 4 vCPUs (AMD EPYC).", "r²SCAN single point, 3 runs (19 atoms): from 9 s (80 k-points, light settings) to 17 s (40 k-points, spin-polarised) on 4 vCPUs (AMD EPYC), summing to 41 s.", "r²SCAN single point, 16 runs: from 8 s (19 atoms, 80 k-points, spin-polarised, light settings) to 62 s (38 atoms, 48 k-points, spin-polarised, light settings) on 16 vCPUs, summing to 4.6 min.", "r²SCAN relaxation, 2 runs (19 atoms): 30 s (180 k-points, 9 steps) and 42 s (384 k-points, 10 steps) on 16 vCPUs (AMD EPYC).", "r²SCAN single point with band energies (19 atoms, 200 k-points, bands at 277 k-points): 28 s on 16 vCPUs (AMD EPYC).", "r²SCAN single point with density of states (19 atoms, 96 k-points, 768-point k-mesh for the density of states): 20 s on 16 vCPUs (AMD EPYC).", "r²SCAN+SOC single point with density of states (19 atoms, 96 k-points, 768-point k-mesh for the density of states): 62 s on 16 vCPUs (AMD EPYC).", "Together these used 2.1 vCPU-hours."]}}